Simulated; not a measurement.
{"formula": "BaSrTeS", "space_group": "R3m", "property": "refractive index and optical absorption", "method": {"name": "r²SCAN+rVV10 by independent particles, moved to HSE06's gap, without excitons, local fields, phonons or spin–orbit coupling", "program": "dft", "known_error": "In our tests on 54 crystals with direct gaps over 1.2 eV, it missed the refractive index measured below the gap by 3% on average, while Abbe numbers were about a quarter too high, and absorption near the edge was often only half the measured."}, "notes": ["If p, d or f levels of Te form a band edge, spin–orbit coupling mixes them, which can shrink the spread between polarisations.", "The onsets share the error of HSE06's gap. In our tests on 150 semiconductors to which it gave 1 to 4 eV, HSE06 missed the measured gap by 0.3 eV on average, and was up to about 1 eV too narrow in ionic ones.", "Coordinates of k are in the reciprocal axes of the conventional cell.", "The remaining notes are on the crystal's structure and ground state.", "The gap in r²SCAN+rVV10 is typically 20 to 30% too narrow, by our tests.", "With spin–orbit coupling a gap in r²SCAN+rVV10 is usually too narrow, so it needn't be nearer the real one than the gap without."], "caution": "Some of these results are doubtful; see the notes after them.", "structure": {"cell": {"a": 4.596, "c": 22.72}, "sites": [["Ba", "3a", 0, 0, 0], ["Sr", "3a", 0, 0, 0.4846], ["Te", "3a", 0, 0, 0.2372], ["S", "3a", 0, 0, 0.7459]], "relaxed_in": "r²SCAN+rVV10", "starting_structure": "a calculated one from the Alexandria database"}, "values": {"refractive_index_at_long_wavelengths": 2.25, "electronic_permittivity": 5.04, "refractive_index_at_589_nm": 2.4, "birefringence_at_long_wavelengths": 0.014, "birefringence_at_589_nm": 0.005, "abbe_number": null, "onset_of_direct_absorption_at_1_per_μm_eV": 2.87, "onset_above_band_gap_eV": 0.54, "onset_of_direct_absorption_at_10_per_μm_eV": 3.19, "direct_absorption_at_589_nm_per_μm": 0, "efficiency_of_an_ideal_solar_cell_0.5_μm_thick_by_direct_absorption_percent": 4.7}, "ground_state": {"method": "r²SCAN+rVV10", "program": "dft", "energy_above_hull_meV_per_atom": 75, "magnetic_order": "none"}, "notes_on_the_results": {"notes": ["Every transition is moved up by 0.48 eV, which makes the least direct gap 2.87 eV, as in HSE06. The band gap in HSE06 is 2.33 eV, and without phonons nothing is absorbed between the two.", "The transition across r²SCAN+rVV10's least direct gap, at the zone-boundary point k = (0, 0.5, 1), is allowed: its Kane energy 2|p|²/m is 1.41 eV, as a mean over polarisations (2.1 across c and 0.00 along c).", "Some polarisation reaches 1 per μm at 2.87 eV, and at 3.14 eV all of them do, a spread of 0.27 eV. By axis, it is first reached at 2.87 eV across c and 3.14 eV along c.", "Up to 10 eV, the mean ε₂, smoothed by 0.1 eV, has a peak of 7.7 at 6.8 eV.", "The mean index rises by 0.1528 from 656 to 486 nm, for an Abbe number of 9.2, which doesn't count, since with phonons the crystal would absorb some of that light across its indirect gap.", "Sunlight (AM1.5G) offers 8.4 mA/cm² above the band gap of 2.33 eV, of which a film 500 nm thick on a mirror, with no reflection at its front, absorbs 2.6 by direct transitions. With only the radiative loss of a perfect absorber with that gap, a film's efficiency would be 4.7%. With so indirect a gap a real film also absorbs with a phonon's help, as silicon does, and could be far more efficient.", "Spin–orbit coupling, which is left out, narrows the least direct gap by 0.12 eV, and may move the onsets by as much."]}, "run_times": {"this_property": ["HSE06 single point with band energies (4 atoms, 64 k-points, bands at 1 k-point): 12 s on 16 vCPUs (AMD EPYC).", "r²SCAN+rVV10 single point with independent-particle optics (4 atoms, 108 k-points, 56 bands, k·p interpolation between the k-points): 26 s on 4 vCPUs (AMD EPYC).", "r²SCAN+rVV10 single point with independent-particle optics (4 atoms, 108 k-points, 1 k-point for the optics, 19 empty bands): 18 s on 4 vCPUs (AMD EPYC).", "Together these used 6.1 vCPU-minutes."]}}